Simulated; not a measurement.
{"formula": "CaY4Pd5", "space_group": "P4/mmm", "property": "plasma frequency and Fermi velocity", "method": {"name": "r²SCAN", "program": "The DFT code and BoltzTraP2 26.3.1", "known_error": "In our tests on 28 metals, its plasma frequencies missed the measured ones by 13% in the median and were mostly too high, most of all in the magnets Fe and FeSn, at 1.7 and 2.6 times the measured."}, "notes": ["BoltzTraP2 interpolated the bands from 630 irreducible k-points. The sums over the Fermi surface are at 300 K, without spin–orbit coupling. The plasma frequency is Drude's, unscreened. All electrons are taken to have one mean free path λ, which isn't calculated. Correlations that make electrons heavier are left out."], "structure": {"cell": {"a": 3.499, "c": 17.587}, "sites": [["Ca", "1a", 0, 0, 0], ["Y", "2g", 0, 0, 0.201], ["Y", "2g", 0, 0, 0.4006], ["Pd", "1d", 0.5, 0.5, 0.5], ["Pd", "2h", 0.5, 0.5, 0.1107], ["Pd", "2h", 0.5, 0.5, 0.3021]], "relaxed_in": "r²SCAN", "starting_structure": "a calculated one from the Alexandria database"}, "values": {"plasma_frequency_eV": 5.53, "rms_fermi_velocity_1e5_m_per_s": 6.84, "resistivity_times_mean_free_path_1e-16_ohm_m2": 11.6, "lowest_plasma_frequency_eV": 5.36, "highest_plasma_frequency_eV": 5.61, "resistivity_times_mean_free_path_along_best_axis_1e-16_ohm_m2": 10.9, "resistivity_times_mean_free_path_along_worst_axis_1e-16_ohm_m2": 13.4}, "ground_state": {"method": "r²SCAN", "program": "dft", "energy_above_hull_meV_per_atom": 17, "magnetic_order": "none"}, "notes_on_the_results": {"notes": ["The plasma frequency is 5.61 eV in the ab plane and 5.36 along c, with a root mean square of 5.53. On their own k-mesh, these sums have 0.54 states per eV and atom at the Fermi level.", "The resistivity times λ is 10.9 × 10⁻¹⁶ Ω m² in the ab plane and 13.4 along c, with a harmonic mean of 11.6."]}, "run_times": {"this_property": ["r²SCAN single point with band energies (10 atoms, 256 k-points, bands at 56 k-points): 19 s on 4 vCPUs (AMD EPYC).", "r²SCAN single point with band energies, 6 runs (10 atoms, 256 k-points): from 10 s (bands at 264 k-points) to 19 s (bands at 320 k-points) on 16 vCPUs (AMD EPYC), summing to 90 s.", "BoltzTraP2, band interpolation and Boltzmann transport, 4 runs (10 atoms, 8 bands): from 11 s (264 irreducible k-points) to 16 s (630 irreducible k-points) on 4 vCPUs (AMD EPYC), summing to 56 s.", "Together these used 29 vCPU-minutes."]}}